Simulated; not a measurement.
{"formula": "Y3Zn3Al", "space_group": "C2/m", "property": "orbital make-up of the electronic states", "method": {"name": "r²SCAN, with Löwdin's projections of the states", "program": "our DFT code", "known_error": "In our tests on 61 crystals, our DFT code and VASP agreed within 0.05 eV on a centre and 1 point on a share nine times in ten, but another choice of orbitals often changes a share by 10 to 60% of itself, and typically moves a centre by 0.1 eV, or by 0.3 for an early metal's d and 0.7 for a metal's p."}, "notes": ["Our DFT code projects the states on free atoms' orbitals, made orthogonal by Löwdin's method, and our own script averages over energy, so counts and shares are approximate.", "A shell's centre is the mean energy of the middle 80% of its filled states, over all its element's atoms, and its marks are the means around their 10% and 90% points. Its count includes its share of the bonds, so a formally empty shell has one too.", "In our tests against measurement (in arXiv:1505.05245 and arXiv:2007.11150), r²SCAN put the d states of Zn and Cd 1.6 to 3.2 eV too high.", "Energies are from the Fermi level, and states are counted down to −17 eV. A shell may have gaps between its marks, so its centre is a mean and needn't be a level. Weight in a distant band can pull a mark far out, and the centre too.", "Densities of states are of both spins, and are converged to about 5%, except beside narrow peaks and in dips. Those at the Fermi level are averaged over about 0.1 eV, so beside a steep edge they take in its tail.", "The rest of the states lies in shells that aren't named, such as most elements' outer s, or in no orbital, as between the atoms. Most metals' empty p shells aren't projected on, so their neighbours' counts and shares take in part of that weight.", "The d shell of Y is wide enough to take in part of the neighbours' states, so its weight in the filled states and at the Fermi level can be too high."], "structure": {"cell": {"a": 10.649, "b": 4.318, "c": 14.414, "beta": 109.42}, "sites": [["Y", "4i", 0.0355, 0, 0.3844], ["Y", "4i", 0.1068, 0, 0.9206], ["Y", "4i", 0.2506, 0, 0.2264], ["Zn", "4i", 0.371, 0, 0.4588], ["Zn", "4i", 0.3934, 0, 0.9248], ["Zn", "4i", 0.4578, 0, 0.7656], ["Al", "4i", 0.2526, 0, 0.6037]], "relaxed_in": "r²SCAN", "starting_structure": "a calculated one from the Alexandria database"}, "values": {"filled_shells": {"Y 4d": {"electrons_per_atom": 2.3, "centre_eV": -1.54, "lower_mark_eV": -5.0, "upper_mark_eV": -0.2}, "Zn 3d": {"electrons_per_atom": 9.9, "centre_eV": -7.26, "lower_mark_eV": -7.6, "upper_mark_eV": -6.9}, "Al 3p": {"electrons_per_atom": 3.0, "centre_eV": -2.28, "lower_mark_eV": -6.0, "upper_mark_eV": -0.5}}, "states_at_the_fermi_level_per_eV_per_atom": 0.84, "mean_states_per_eV_per_atom_in_ranges_from_the_fermi_level": {"−1.5 to 0 eV": 0.69, "−0.3 to 0 eV": 0.77, "0 to 0.3 eV": 0.96, "0 to 1.5 eV": 0.68}, "shares_at_the_fermi_level_percent": {"Y 4d": 72, "Al 3p": 6, "Zn 3d": 1, "the rest": 21}, "states_at_the_fermi_level_per_eV_per_atom_of_its_element": {"Y 4d": 1.4, "Zn 3d": 0.016, "Al 3p": 0.34}}, "ground_state": {"method": "r²SCAN", "program": "our DFT code", "energy_above_hull_meV_per_atom": 37, "magnetic_order": "none"}, "notes_on_the_results": {"notes": ["Within 1.5 eV of the Fermi level the density of states, per eV and atom and averaged over about 0.1 eV, is highest (1.00) at +0.15 eV. It stays above half of that from −1.33 to +0.83 eV. Within 1.5 eV of the Fermi level it is lowest (0.44) at the lower end of that range."]}, "run_times": {"this_property": ["Our DFT code, r²SCAN single point with density of states (14 atoms, 9×9×9 k-mesh, 17×17×17 k-mesh for the density of states): 3.2 min on 16 vCPUs (AMD EPYC)."]}}